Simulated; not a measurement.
{"material": "amorphous Sr₀.₇Hf₀.₃O₁.₃ on Si", "family": "amorphous insulators on silicon, germanium and other cubic channels", "design": {"channel": "Si", "host": "Sr", "guest": "Hf", "share": 0.3, "nitrogen": 0}, "what": "one cell of amorphous Sr₀.₇Hf₀.₃O₁.₃", "formula": "Hf13Sr30O56", "method": "Quenched from the melt with the learned potential PET-MAD, which also gave the vibrations, and relaxed with its cell in r²SCAN (our DFT code). The gap with vibrations is from one snapshot, so its difference from the gap at rest is noisy. A gap is at Γ. It passes over one filled level for every 20 anions, and up to as many empty ones that are spread over fewer than ten atoms. Our DFT code is version 0.2.0, and VASP is version 6.6.1, in our patched build r10. PET-MAD gives forces in two ways, as the gradient of its energy and by a quicker direct prediction, which needn't agree with it. This cell was quenched with the gradient, and the glasses in the method's own check against measurements with the direct forces. The optical permittivity is from r²SCAN in VASP.", "check_against_measurements": {"summary": "This method failed its check, against internal photoemission from one group on 12 channels and photoemission from seven groups on silicon. Between channels, a change in the insulator's conduction edge over the channel's valence edge was 0.68 eV off (root mean square), where 0.5 was allowed and predicting no change gives 0.70. A change of insulator was 0.69 eV off for electrons, against 0.64, and 0.87 for holes, against 0.92. Without silica, both were about twice as far off as predicting no change. Against internal photoemission, the conduction edges of insulators other than silica lay 0.5 eV too low on silicon, on average, and 0.5 eV too high on germanium. Barriers for holes were 0.7 eV too high on average, and Al₂O₃'s and HfO₂'s on silicon 0.9 to 2.3 eV too high. Nine of the alloy channels weren't compared, SiGe among them. The channel's gap, which the barrier for electrons subtracts, is unchecked, as are the density, the permittivity and the bonds.", "properties": {}}, "caveats": ["By our own rule, a cell is partly crystallised if its cations' strongest Bragg peak is over half a perfect crystal's. Glassy ones have 0.15 to 0.4 of it, and some lie between.", "The hybrid's gaps of these glasses can miss those of real films by about 2 eV either way. Silica's is 9.9 eV against a measured 8.9 (Afanas'ev and Stesmans, 2000)."], "quench_ps": 13.8, "partly_crystallised": false, "density_g_cm3": 5.507, "optical_permittivity_zz": 3.264, "gap_ev": {"r2scan": 3.118, "hse06": 4.059, "dielectric_dependent_pbe0": 5.272, "dielectric_dependent_pbe0_with_vibrations": 5.172}, "cations": {"Hf": {"anions_around": 5.154, "median_bond_angstrom": 2.035}, "Sr": {"anions_around": 5.633, "median_bond_angstrom": 2.53}}, "largest_force_left_ev_angstrom": 0.021, "structure_from_learned_potential": {"lattice_angstrom": [[12.142, 0.0, 0.0], [0.0, 12.142, 0.0], [0.0, 0.0, 12.142]], "sites_fractional": [["O", 0.1731, 0.7962, 0.8663], ["Hf", 0.8728, 0.4115, 0.0218], ["Sr", 0.1917, 0.9777, 0.9668], ["O", 0.3037, 0.0536, 0.6175], ["O", 0.0527, 0.6292, 0.7649], ["Sr", 0.9028, 0.4418, 0.7406], ["O", 0.2513, 0.6071, 0.0647], ["Hf", 0.2912, 0.194, 0.1876], ["Sr", 0.7432, 0.9678, 0.3235], ["O", 0.7872, 0.3262, 0.5033], ["Sr", 0.253, 0.1585, 0.4597], ["O", 0.6245, 0.7536, 0.9675], ["O", 0.9717, 0.3319, 0.9241], ["O", 0.7918, 0.9233, 0.5081], ["O", 0.205, 0.5652, 0.297], ["Sr", 0.0079, 0.1637, 0.1728], ["O", 0.5036, 0.5002, 0.902], ["O", 0.2534, 0.4292, 0.7598], ["Sr", 0.3574, 0.4558, 0.3832], ["O", 0.9339, 0.785, 0.999], ["O", 0.33, 0.0513, 0.0987], ["Sr", 0.9667, 0.656, 0.574], ["O", 0.0297, 0.9769, 0.0851], ["O", 0.4384, 0.5786, 0.2426], ["Sr", 0.5166, 0.4164, 0.1535], ["O", 0.1663, 0.1725, 0.285], ["O", 0.9956, 0.7125, 0.3859], ["O", 0.5085, 0.5389, 0.6493], ["Sr", 0.9784, 0.8359, 0.8008], ["Sr", 0.7657, 0.3343, 0.2963], ["Hf", 0.8806, 0.9504, 0.0226], ["Sr", 0.1687, 0.4257, 0.1335], ["O", 0.7691, 0.2782, 0.7524], ["O", 0.0942, 0.0311, 0.792], ["O", 0.2364, 0.351, 0.5074], ["O", 0.7574, 0.9036, 0.1248], ["O", 0.8396, 0.9579, 0.8621], ["Sr", 0.1826, 0.2605, 0.8519], ["O", 0.5692, 0.8684, 0.2839], ["O", 0.7876, 0.5963, 0.6466], ["O", 0.3519, 0.6439, 0.7799], ["Sr", 0.5474, 0.1969, 0.3879], ["Hf", 0.1683, 0.9782, 0.6544], ["O", 0.3283, 0.1073, 0.8712], ["Sr", 0.0205, 0.8495, 0.2418], ["Sr", 0.4182, 0.6737, 0.9615], ["Hf", 0.9416, 0.9831, 0.5127], ["O", 0.3793, 0.7441, 0.3775], ["Sr", 0.919, 0.1513, 0.8265], ["Sr", 0.3745, 0.933, 0.2569], ["O", 0.4329, 0.774, 0.136], ["Sr", 0.4396, 0.7221, 0.5991], ["O", 0.885, 0.1201, 0.5949], ["O", 0.5711, 0.1123, 0.8675], ["Sr", 0.7125, 0.7652, 0.567], ["Sr", 0.0105, 0.5264, 0.3262], ["O", 0.0612, 0.3189, 0.6888], ["O", 0.9467, 0.9992, 0.3507], ["O", 0.9596, 0.527, 0.1021], ["O", 0.3857, 0.1246, 0.3154], ["Sr", 0.6149, 0.3162, 0.8847], ["Hf", 0.2065, 0.6962, 0.7346], ["O", 0.2064, 0.6014, 0.5891], ["Sr", 0.9954, 0.2707, 0.4799], ["O", 0.5454, 0.9744, 0.0408], ["Hf", 0.2967, 0.6715, 0.2091], ["O", 0.6045, 0.1524, 0.5717], ["Sr", 0.7934, 0.664, 0.0618], ["Hf", 0.7494, 0.21, 0.6066], ["Sr", 0.4551, 0.1363, 0.7055], ["Hf", 0.4157, 0.4704, 0.7639], ["Hf", 0.531, 0.7018, 0.3118], ["Hf", 0.5949, 0.8328, 0.1122], ["O", 0.594, 0.6623, 0.4535], ["O", 0.8005, 0.5107, 0.916], ["O", 0.0174, 0.4715, 0.5264], ["Sr", 0.6415, 0.924, 0.846], ["Hf", 0.4461, 0.1008, 0.982], ["O", 0.8611, 0.116, 0.0261], ["O", 0.7016, 0.1519, 0.2815], ["Sr", 0.1888, 0.7421, 0.4448], ["O", 0.5673, 0.3908, 0.3544], ["O", 0.3343, 0.3518, 0.2151], ["O", 0.9607, 0.3354, 0.2788], ["O", 0.2091, 0.8079, 0.2393], ["Hf", 0.1572, 0.4356, 0.6171], ["Sr", 0.6472, 0.4821, 0.5226], ["O", 0.183, 0.242, 0.0611], ["O", 0.7339, 0.3493, 0.0891], ["O", 0.475, 0.3224, 0.75], ["Sr", 0.6814, 0.1426, 0.0919], ["O", 0.5891, 0.792, 0.7095], ["O", 0.0205, 0.8673, 0.6074], ["Sr", 0.0769, 0.6493, 0.9729], ["Sr", 0.6524, 0.6195, 0.8004], ["O", 0.243, 0.8231, 0.6336], ["O", 0.6484, 0.6842, 0.191], ["O", 0.0961, 0.063, 0.5328], ["O", 0.4926, 0.2374, 0.0544]]}, "structure_after_r2scan": {"lattice_angstrom": [[12.594, -0.291, -0.109], [-0.291, 11.727, -0.289], [-0.109, -0.289, 11.949]], "sites_fractional": [["O", 0.1497, 0.7811, 0.8682], ["Hf", 0.8855, 0.4278, 0.0211], ["Sr", 0.1915, 0.9908, 0.9683], ["O", 0.2744, 0.0884, 0.6397], ["O", 0.0556, 0.5933, 0.7195], ["Sr", 0.8824, 0.455, 0.7078], ["O", 0.2724, 0.6066, 0.0585], ["Hf", 0.2844, 0.1887, 0.1887], ["Sr", 0.765, 0.9751, 0.3228], ["O", 0.7775, 0.3219, 0.5146], ["Sr", 0.2333, 0.1593, 0.4613], ["O", 0.6297, 0.7429, 0.984], ["O", 0.9918, 0.3265, 0.9671], ["O", 0.8341, 0.8667, 0.4828], ["O", 0.2108, 0.5772, 0.2923], ["Sr", 0.0129, 0.1857, 0.1321], ["O", 0.5088, 0.5078, 0.8594], ["O", 0.238, 0.4202, 0.7351], ["Sr", 0.3237, 0.4635, 0.4052], ["O", 0.9236, 0.7678, 0.9997], ["O", 0.3427, 0.0498, 0.1034], ["Sr", 0.9405, 0.6862, 0.5321], ["O", 0.0309, 0.9645, 0.0872], ["O", 0.4381, 0.5814, 0.2736], ["Sr", 0.5063, 0.4176, 0.1776], ["O", 0.1579, 0.1356, 0.268], ["O", 0.0212, 0.7411, 0.362], ["O", 0.4533, 0.4984, 0.5926], ["Sr", 0.9484, 0.7566, 0.8041], ["Sr", 0.7702, 0.3437, 0.2957], ["Hf", 0.8845, 0.9343, 0.0171], ["Sr", 0.1783, 0.4222, 0.0843], ["O", 0.757, 0.2833, 0.7597], ["O", 0.1055, 0.0552, 0.7946], ["O", 0.1754, 0.3502, 0.484], ["O", 0.7656, 0.8987, 0.1253], ["O", 0.8365, 0.9162, 0.8551], ["Sr", 0.2338, 0.2256, 0.8051], ["O", 0.5798, 0.8874, 0.2992], ["O", 0.784, 0.6328, 0.6557], ["O", 0.3401, 0.6324, 0.7756], ["Sr", 0.5561, 0.1879, 0.388], ["Hf", 0.1638, 0.9657, 0.6644], ["O", 0.3487, 0.0651, 0.87], ["Sr", 0.0729, 0.9374, 0.284], ["Sr", 0.4287, 0.6796, 0.9474], ["Hf", 0.946, 0.9776, 0.5306], ["O", 0.3866, 0.7716, 0.3854], ["Sr", 0.9409, 0.1657, 0.8223], ["Sr", 0.3916, 0.9421, 0.2609], ["O", 0.4492, 0.7687, 0.1441], ["Sr", 0.4264, 0.7142, 0.6042], ["O", 0.8712, 0.0971, 0.6216], ["O", 0.5749, 0.1091, 0.8703], ["Sr", 0.6983, 0.8029, 0.5978], ["Sr", 0.0272, 0.5315, 0.3111], ["O", 0.0238, 0.3224, 0.6731], ["O", 0.9395, 0.0564, 0.3866], ["O", 0.969, 0.5486, 0.1107], ["O", 0.3764, 0.1421, 0.3299], ["Sr", 0.5961, 0.3205, 0.8791], ["Hf", 0.198, 0.6841, 0.735], ["O", 0.2175, 0.5994, 0.5711], ["Sr", 0.98, 0.2701, 0.4504], ["O", 0.555, 0.9747, 0.053], ["Hf", 0.3139, 0.6736, 0.209], ["O", 0.6115, 0.1246, 0.5744], ["Sr", 0.7974, 0.6639, 0.0944], ["Hf", 0.7487, 0.2001, 0.6158], ["Sr", 0.4576, 0.0994, 0.7024], ["Hf", 0.3956, 0.4593, 0.7377], ["Hf", 0.5331, 0.717, 0.3325], ["Hf", 0.604, 0.8319, 0.1275], ["O", 0.5881, 0.6818, 0.4792], ["O", 0.8206, 0.5218, 0.907], ["O", 0.9901, 0.4874, 0.5087], ["Sr", 0.6471, 0.9232, 0.8683], ["Hf", 0.4573, 0.0922, 0.9888], ["O", 0.8653, 0.1049, 0.0111], ["O", 0.7036, 0.1539, 0.2744], ["Sr", 0.197, 0.7521, 0.4405], ["O", 0.5858, 0.3848, 0.3521], ["O", 0.3183, 0.3558, 0.2131], ["O", 0.9579, 0.337, 0.2614], ["O", 0.2255, 0.8144, 0.2171], ["Hf", 0.1195, 0.4473, 0.6109], ["Sr", 0.6308, 0.4888, 0.5193], ["O", 0.1968, 0.2167, 0.0444], ["O", 0.7509, 0.3665, 0.0887], ["O", 0.4307, 0.2971, 0.7573], ["Sr", 0.6975, 0.1539, 0.0796], ["O", 0.5669, 0.7871, 0.7361], ["O", 0.014, 0.8648, 0.6406], ["Sr", 0.0944, 0.7226, 0.0606], ["Sr", 0.6668, 0.6248, 0.8207], ["O", 0.2491, 0.824, 0.6506], ["O", 0.649, 0.6885, 0.2166], ["O", 0.1144, 0.9918, 0.5037], ["O", 0.5033, 0.2456, 0.0509]]}, "run_times": ["r²SCAN and HSE06 on the channel's crystal in our DFT code (8 atoms): 26 s on 16 vCPUs (Intel Xeon).", "melt and quench of the insulator on the channel with PET-MAD, 10 runs (212 atoms): 420 to 1,665 s each on 16 vCPUs (AMD EPYC, Intel Xeon).", "r²SCAN relaxation of the stack in our DFT code, 10 runs (212 atoms): 144 to 443 s each on 16 vCPUs (AMD EPYC, Intel Xeon).", "melt, quench and vibrations of the glass with PET-MAD, on its energy's gradient, 6 runs (99 atoms): 1,680 to 2,573 s each on 4 vCPUs (Intel Xeon).", "r²SCAN relaxation of the glass in our DFT code, 6 runs (99 atoms): 107 to 550 s each on 16 vCPUs (AMD EPYC).", "levels of the glass in our DFT code, once with HSE06 and twice with dielectric-dependent PBE0, 6 runs (99 atoms): 433 to 685 s each on 16 vCPUs (AMD EPYC, Intel Xeon)."]}